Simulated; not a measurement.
{"material": "amorphous Hf₅₉Si₂₃Ta₁₁La₇ oxide", "family": "amorphous high-κ oxides", "design": {"base": "Hf", "second": "La", "second_percent": 7, "third": "Si", "third_percent": 23, "fourth": "Ta", "fourth_percent": 11, "nitrogen": 0}, "nominal_atomic_percent": {"Hf": 19.54, "La": 2.32, "O": 66.89, "Si": 7.62, "Ta": 3.64}, "method": "One cell of this glass, which learned potentials quenched from the melt and DFT then relaxed. One cell's values scatter about the glass's. Springs kept the hot anions from pairing. So fast a quench leaves more disorder than a real glass has, and the composition may really crystallise or unmix. VASP then calculated the cells in r²SCAN+rVV10 at one k-point, without spin. A cell counts as relaxed if no force is over 0.15 eV/Å. A learned potential proposes how the ions follow a strain or a field, and directions in which it slides are pinned. That can leave one cell's modulus a fifth too high. The moduli are Voigt's averages, an upper bound. Neighbours are counted within 1.32 times the cation's usual distance to its three nearest anions, and their means are over the cations. The mean bond length averages each kind of bond's median. The formation energy is from the elements' crystals and molecules, whose runs had their own cutoff and k-meshes, with no correction. The electrons' responses are plain r²SCAN's. The spectrum is of independent electrons on a finer mesh, with the empty bands raised by HSE06's shift. Tauc's line is fitted where α is 30,000 to 200,000 per cm, and no gap is given where it ends well below the cells' lowest transitions. The index is at 633 nm, from ε∞ in a finite field, with that spectrum's dispersion.", "check_against_measurements": {"summary": "Against measurements on dense films and bulk glasses of oxides and oxynitrides, this method's mean error, and its root-mean-square error in a change, were: density 1% low and 5% (45 cases); Young's modulus 18% low and 21% (29 cases); index 1% high and 3% (34 cases); dielectric constant κ 3% low and 37% (76 cases); Tauc gap 13% low and 23% (31 cases, and 1 with no value). Over amorphous materials of all sorts, they were 1% high and 2% for 50 bond lengths, and 1% high and 13% for 53 coordination numbers. No formation energy or thermal conductivity was compared.", "properties": {"density": {"bar": "met", "least_change_taken_as_resolved": "12%"}, "Young's modulus": {"bar": "missed, with an error in a change of 21% (23% among films), against a bar of 11% and 64% for predicting no change", "least_change_taken_as_resolved": "26%"}, "refractive index": {"bar": "missed, with an error in a change of 4.1% among films, against a bar of 3.5% and 19% for predicting no change", "least_change_taken_as_resolved": "7%"}, "dielectric constant κ": {"bar": "missed, with an error in a change of 37% (45% among films), against a bar of 15% and 90% for predicting no change", "least_change_taken_as_resolved": "57%"}, "Tauc gap": {"bar": "missed, with an error in a change of 23%, against a bar of 9% and 39% for predicting no change", "least_change_taken_as_resolved": "26%"}, "mean bond length": {"bar": "missed, with an error in a change of 2.7% among films, against a bar of 2% and 22% for predicting no change", "least_change_taken_as_resolved": "4%"}, "mean coordination number": {"bar": "missed, with an error in a change of 13% (15% among films), against a bar of 10% and 69% for predicting no change", "least_change_taken_as_resolved": "17%"}}}, "atoms_in_the_cell": {"Hf": 20, "La": 3, "O": 68, "Si": 8, "Ta": 3}, "density_g_per_cm3": 7.12, "youngs_modulus_gpa": 109.781, "mean_coordination": 5.794, "mean_bond_length_angstrom": 2.055, "formation_energy_ev_per_atom": -3.481, "static_dielectric_constant": 13.805, "refractive_index": 1.929, "tauc_gap_ev": 5.406, "bulk_modulus_gpa": 105.776, "shear_modulus_gpa": 41.364, "electronic_dielectric_constant": 3.626, "hse06_gap_between_levels_at_gamma_ev": 4.903, "failures": [], "structure_from_the_learned_potential": {"cubic_cell_side_angstrom": 11.125, "positions_angstrom": {"Hf": [[4.905, 10.374, 0.07], [1.909, 8.58, 10.526], [5.196, 1.568, 8.827], [5.133, 9.574, 3.805], [4.054, 7.016, 1.61], [0.368, 2.267, 4.193], [7.548, 9.782, 9.301], [5.587, 4.667, 10.054], [8.668, 10.086, 1.166], [7.599, 7.624, 3.2], [8.193, 3.738, 3.475], [1.54, 9.457, 2.972], [10.761, 3.887, 0.941], [9.706, 10.278, 4.201], [0.707, 0.657, 1.266], [8.17, 8.459, 6.323], [0.156, 7.394, 5.275], [10.184, 8.003, 8.924], [8.592, 6.489, 11.066], [8.188, 2.133, 11.052]], "La": [[3.962, 1.835, 2.872], [8.462, 1.419, 6.382], [3.255, 3.624, 6.49]], "O": [[3.812, 0.759, 10.226], [9.155, 9.567, 7.967], [3.316, 8.692, 3.241], [3.356, 5.749, 2.989], [5.541, 3.503, 7.919], [1.099, 5.795, 4.567], [8.06, 9.759, 3.016], [5.667, 6.113, 8.657], [4.293, 7.607, 6.988], [10.589, 3.788, 7.772], [7.802, 5.655, 3.297], [6.551, 8.718, 7.783], [0.37, 9.325, 4.655], [4.551, 10.782, 1.941], [7.283, 5.119, 10.991], [9.891, 0.773, 0.237], [10.643, 1.173, 7.907], [6.581, 8.473, 4.814], [9.597, 3.419, 10.199], [8.359, 10.342, 5.705], [2.11, 7.092, 0.832], [8.396, 1.429, 3.841], [7.563, 3.561, 5.513], [1.006, 5.175, 2.014], [5.867, 10.883, 9.33], [1.673, 7.779, 6.43], [10.015, 7.397, 6.952], [1.595, 9.941, 0.962], [3.93, 8.681, 0.008], [0.469, 9.589, 9.168], [10.175, 5.835, 1.057], [2.672, 5.522, 7.426], [9.468, 9.638, 10.421], [10.056, 3.606, 4.166], [8.803, 3.301, 1.5], [6.178, 0.955, 6.888], [3.962, 3.308, 9.904], [2.154, 3.5, 3.796], [10.463, 10.457, 2.276], [6.409, 2.677, 2.795], [1.759, 2.57, 8.474], [5.115, 4.843, 5.676], [9.236, 8.006, 4.591], [2.44, 7.688, 8.896], [6.044, 0.273, 3.76], [6.879, 9.69, 0.118], [8.45, 0.666, 9.342], [6.98, 6.591, 6.62], [1.614, 0.432, 3.204], [1.022, 2.601, 6.094], [0.38, 7.734, 2.593], [8.075, 4.272, 8.147], [1.14, 3.646, 10.821], [10.487, 0.785, 5.053], [5.714, 7.919, 2.42], [0.091, 2.375, 2.139], [0.074, 7.618, 10.911], [6.437, 2.596, 10.284], [2.444, 1.793, 1.035], [7.505, 0.755, 1.403], [0.921, 0.825, 10.261], [8.465, 7.924, 1.338], [4.668, 5.689, 0.322], [3.783, 1.175, 7.433], [8.226, 7.727, 9.542], [4.308, 1.914, 5.093], [9.899, 5.86, 9.393], [4.385, 10.409, 5.474]], "Si": [[0.435, 2.503, 7.584], [1.946, 5.078, 3.386], [7.075, 1.185, 2.959], [0.501, 6.763, 1.284], [9.517, 4.379, 8.833], [5.758, 7.301, 7.556], [4.705, 0.724, 6.135], [2.77, 7.107, 7.415]], "Ta": [[6.572, 4.612, 6.716], [2.413, 2.332, 10.31], [10.442, 0.036, 9.514]]}}, "structure_relaxed_by_dft": {"cubic_cell_side_angstrom": 11.086, "positions_angstrom": {"Hf": [[4.895, 10.325, 0.072], [1.894, 8.545, 10.509], [5.17, 1.57, 8.808], [5.125, 9.536, 3.795], [4.032, 7.004, 1.622], [0.417, 2.2, 4.168], [7.521, 9.754, 9.254], [5.569, 4.658, 10.032], [8.64, 10.016, 1.154], [7.577, 7.59, 3.189], [8.201, 3.705, 3.459], [1.521, 9.449, 2.997], [10.721, 3.871, 0.948], [9.626, 10.301, 4.182], [0.701, 0.651, 1.244], [8.129, 8.426, 6.299], [0.12, 7.378, 5.209], [10.181, 7.971, 8.862], [8.58, 6.489, 11.008], [8.167, 2.119, 10.99]], "La": [[4.005, 1.893, 2.839], [8.449, 1.403, 6.427], [3.252, 3.624, 6.457]], "O": [[3.797, 0.753, 10.209], [9.155, 9.563, 7.932], [3.305, 8.673, 3.212], [3.331, 5.758, 3.015], [5.505, 3.53, 7.883], [1.078, 5.747, 4.586], [7.978, 9.736, 2.999], [5.603, 6.172, 8.718], [4.255, 7.576, 6.95], [10.544, 3.788, 7.703], [7.823, 5.628, 3.301], [6.516, 8.701, 7.751], [0.329, 9.33, 4.644], [4.532, 10.777, 1.928], [7.291, 5.097, 10.939], [9.861, 0.766, 0.207], [10.624, 1.192, 7.879], [6.556, 8.416, 4.813], [9.587, 3.399, 10.145], [8.293, 10.313, 5.695], [2.089, 7.044, 0.833], [8.432, 1.328, 3.778], [7.552, 3.488, 5.474], [0.987, 5.145, 2.032], [5.837, 10.847, 9.302], [1.634, 7.769, 6.379], [9.956, 7.37, 6.896], [1.6, 9.905, 0.979], [3.912, 8.627, 0.022], [0.484, 9.561, 9.151], [10.129, 5.813, 1.063], [2.628, 5.505, 7.399], [9.431, 9.605, 10.367], [10.056, 3.563, 4.118], [8.779, 3.267, 1.483], [6.141, 0.964, 6.875], [3.964, 3.298, 9.873], [2.172, 3.474, 3.785], [10.42, 10.411, 2.261], [6.43, 2.645, 2.79], [1.763, 2.605, 8.444], [5.111, 4.814, 5.598], [9.186, 8.004, 4.551], [2.385, 7.663, 8.857], [6.017, 0.275, 3.757], [6.855, 9.625, 0.103], [8.412, 0.679, 9.271], [6.937, 6.551, 6.631], [1.571, 0.453, 3.222], [1.044, 2.597, 6.057], [0.38, 7.695, 2.639], [8.041, 4.251, 8.11], [1.156, 3.657, 10.802], [10.445, 0.793, 5.1], [5.701, 7.903, 2.408], [0.094, 2.351, 2.12], [0.045, 7.602, 10.894], [6.416, 2.596, 10.23], [2.438, 1.792, 1.05], [7.467, 0.733, 1.357], [0.934, 0.833, 10.214], [8.454, 7.898, 1.342], [4.67, 5.613, 0.404], [3.746, 1.176, 7.417], [8.223, 7.708, 9.471], [4.276, 1.888, 5.064], [9.887, 5.846, 9.349], [4.362, 10.346, 5.469]], "Si": [[0.452, 2.517, 7.541], [1.932, 5.056, 3.399], [7.075, 1.134, 2.932], [0.485, 6.729, 1.308], [9.491, 4.368, 8.792], [5.712, 7.282, 7.549], [4.667, 0.708, 6.122], [2.722, 7.093, 7.372]], "Ta": [[6.562, 4.572, 6.657], [2.402, 2.333, 10.279], [10.411, 0.028, 9.457]]}}, "run_times": ["melt and quench on the learned potential PET-MAD-S 1.6 (with VASP's single points, to correct its pressure), 6 runs (97 to 103 atoms): 5,239 to 7,004 s each on 4 vCPUs (AMD EPYC, Intel Xeon).", "r²SCAN+rVV10 relaxation in VASP, 6 runs (97 to 103 atoms): 524 to 2,275 s each on 16 vCPUs (AMD EPYC, Intel Xeon).", "r²SCAN response to a field in VASP, 4 runs (97 to 103 atoms): 1,368 to 3,662 s each on 16 vCPUs (AMD EPYC, Intel Xeon).", "r²SCAN+rVV10 force constants in VASP, 4 runs (97 to 103 atoms): 525 to 723 s each on 16 vCPUs (AMD EPYC, Intel Xeon).", "r²SCAN+rVV10 elastic constants in VASP, 6 runs (97 to 103 atoms): 1,335 to 1,635 s each on 16 vCPUs (AMD EPYC, Intel Xeon).", "HSE06 levels in VASP, 4 runs (97 to 103 atoms): 300 to 457 s each on 16 vCPUs (AMD EPYC, Intel Xeon).", "r²SCAN optical spectrum in VASP, 4 runs (97 to 103 atoms): 629 to 1,157 s each on 16 vCPUs (AMD EPYC, Intel Xeon)."]}